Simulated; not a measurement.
{"formula": "RbHfTiN3", "space_group": "Cmcm", "property": "effective masses", "method": {"name": "r²SCAN without spin–orbit coupling or phonons, as the bare bands' conductivity masses, averaged over each edge's carriers at 300 K", "program": "The DFT code and BoltzTraP2 26.3.1", "known_error": "In our tests against HSE06 with spin–orbit coupling, r²SCAN's mean masses were 8% off for the electrons of 12 semiconductors and 13% off for the holes of nine, which were mostly too light."}, "notes": ["A carrier's mass is the harmonic mean over directions.", "The distance to the next band is the least at one k-point, among the states within 0.1 eV of the edge.", "Coordinates of k are in the reciprocal axes of the conventional cell.", "The remaining notes are on the crystal's structure and ground state.", "The gap in r²SCAN is typically 20 to 30% too narrow, by our tests."], "values": {"electron_mass_mₑ": 0.35, "electron_masses_by_direction_mₑ": {"along a": 0.24, "along c": 0.24, "along b": 16}, "electron_density_of_states_mass_mₑ": 0.8, "effective_density_of_conduction_states_at_300_K_per_cm3": 1.8e+19, "conduction_bottom_at": "Γ", "distance_to_the_next_conduction_band_eV": 0.98, "hole_mass_mₑ": 0.7, "hole_masses_by_direction_mₑ": {"along c": 0.6, "along a": 0.73, "along b": 0.82}, "hole_density_of_states_mass_mₑ": 2.0, "effective_density_of_valence_states_at_300_K_per_cm3": 7e+19, "valence_top_at": "zone-boundary point k = (0, 1, 0)", "distance_to_the_next_valence_band_eV": 0.0}, "structure": {"cell": {"a": 5.722, "b": 10.497, "c": 5.729}, "sites": [["Rb", "4c", 0, 0.2478, 0.25], ["Hf", "4c", 0, 0.5693, 0.25], ["Ti", "4c", 0, 0.937, 0.25], ["N", "4c", 0, 0.7629, 0.25], ["N", "8e", 0.2448, 0, 0]], "relaxed_in": "r²SCAN", "starting_structure": "a calculated one, made by putting other elements into a structure from the Materials Project or the Crystallography Open Database and relaxing it with the learned potential PET-OMat"}, "ground_state": {"method": "r²SCAN", "program": "dft", "energy_above_hull_meV_per_atom": 15, "magnetic_order": "none"}, "notes_on_the_results": {"notes": ["The valence band comes within 0.02 eV of its top at Γ too.", "The remaining notes are on the crystal's structure and ground state.", "The crystal's relaxation began in space group C2/c with 12 atoms in the primitive cell, and ended within 0.03 Å of the higher symmetry of space group Cmcm."]}, "run_times": {"this_property": ["r²SCAN single point with band energies (12 atoms, 60 k-points, bands at 90 k-points): 17 s on 4 vCPUs (AMD EPYC).", "r²SCAN single point with band energies, 4 runs (12 atoms, 60 k-points): from 7 s (bands at 260 k-points) to 26 s (bands at 292 k-points) on 16 vCPUs, summing to 55 s.", "BoltzTraP2, band interpolation and Boltzmann transport (12 atoms, 4 bands, 614 irreducible k-points): 7 s on 4 vCPUs (AMD EPYC).", "Together these used 16 vCPU-minutes."]}}